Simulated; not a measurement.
{"formula": "Cs2AmNb2O7", "space_group": "Cmcm", "property": "relaxed structure and formation energy", "method": {"name": "r²SCAN", "program": "dft", "known_error": "On compounds of Pa to Cm in our tests, with or without rVV10, it missed over 50 measured formation enthalpies by 0.07 to 0.08 eV per atom and 147 volumes by 2.2% on average."}, "notes": ["DFT took every step of the relaxation. No distortion of lower symmetry was looked for, except any that an order of spins or orbitals brings, so the crystal may be unstable against one.", "The hull is built from a list of measured and predicted phases of these elements, in the same method. Most of those were relaxed by a learned potential and then loosely by DFT, which in a few left the potential's cell as it was.", "In our tests the cohesive energies of 22 transition metals missed by 0.4 eV per atom on average, and a compound carries its elements' errors in proportion.", "In our tests the cohesive energies of Th to Cm missed by up to 1 eV per atom.", "The density takes Am's mass number as 243.", "The states at the Fermi level are averaged over about 0.1 eV.", "A label such as O1 counts that element's sites, in the structure's order.", "The formation energy is relative to bcc Cs, distorted double hcp Am (antiferromagnetic in r²SCAN, unlike the real metal), bcc Nb and O₂ molecules.", "Our list of phases has no other structure of this formula, so none was compared.", "Nearly all the compounds of Am from which the hull is built are copies of like elements' compounds, so a missing competing phase is likelier than usual.", "A partly filled 5f shell has several states in r²SCAN, and a calculation can end in one that is up to 0.1 eV per atom above the lowest, with another gap and another ranking of the magnetic orders. In our tests against measurement, r²SCAN bound trivalent americium too weakly, by about 0.8 eV for each Am atom, and tetravalent by 0.4. So it can make americium divalent where it really isn't.", "The moments on americium are the spins alone, without the orbital moment. In trivalent americium, the usual kind, the orbital moment cancels the spin, so americium may really have no moment.", "Americium has no stable isotope, so this crystal is radioactive.", "r²SCAN puts the filled 5f levels of americium too high and the empty ones too low, which can close a gap.", "Without a U, r²SCAN can turn an insulating oxide or halide with moments into a metal.", "r²SCAN can give a metal moments that are too large, or that the real one lacks, and can choose the wrong order."], "structure": {"cell": {"a": 23.989, "b": 5.701, "c": 5.689}, "sites": [["Cs", "8g", 0.1905, 0.23, 0.25], ["Am", "4c", 0, 0.2414, 0.25], ["Nb", "8g", 0.0864, 0.7484, 0.25], ["O", "4c", 0, 0.8055, 0.25], ["O", "8e", 0.085, 0, 0], ["O", "8e", 0.4305, 0, 0], ["O", "8g", 0.1629, 0.7178, 0.25]], "relaxed_in": "r²SCAN", "before_relaxation": {"source": "a guess, made by putting other elements into another crystal's structure, with its cell estimated from like compounds, by learned potentials and a fit to DFT's volumes", "space_group": "Cmcm", "cell": {"a": 24.119, "b": 5.726, "c": 5.713}, "sites": [["Cs", "8g", 0.1904, 0.2299, 0.25], ["Am", "4c", 0, 0.241, 0.25], ["Nb", "8g", 0.0861, 0.7481, 0.25], ["O", "4c", 0, 0.8099, 0.25], ["O", "8e", 0.0851, 0, 0], ["O", "8e", 0.4317, 0, 0], ["O", "8g", 0.1633, 0.7165, 0.25]]}}, "values": {"formation_energy_eV_per_atom": -2.792, "energy_above_hull_meV_per_atom": 0, "cohesive_energy_eV_per_atom": 5.83, "band_gap_eV": 0.0, "states_at_fermi_level_per_eV_per_atom": 0.25, "unenhanced_sommerfeld_coefficient_mJ_per_K2_per_mol_of_atoms": 0.6, "density_g_per_cm3": 6.89, "volume_Å3_per_atom": 16.21, "magnetic_order": "antiferromagnetic", "kind_of_order_is_decided_in_this_method": true, "net_moment_μB_per_formula_unit": 0.0, "formation_energy_with_spin_orbit_eV_per_atom": -2.79, "band_gap_with_spin_orbit_eV": 0.0, "states_at_fermi_level_with_spin_orbit_per_eV_per_atom": null, "dimensions_of_bonding": 3, "is_polar": false, "nearest_neighbours_Å": {"Nb–O": 1.84, "Am–O": 2.48, "Cs–O": 2.86}, "neighbours": {"Cs": "9 O at 2.86 to 3.58 Å", "Am": "11 O at 2.48 to 2.86 Å [1 more O at 3.22 Å]", "Nb": "6 O at 1.84 to 2.10 Å [NbO₆ octahedron, uneven bonds, angles 83 to 98°]", "O1": "2 Nb at 2.10 Å (162° apart) and 3 Am (1 at 2.48 and 2 at 2.86 Å)", "O2": "2 Nb at 2.02 Å (178° apart), 2 Am at 2.84 Å and 2 Cs at 3.19 Å", "O3": "2 Nb at 2.05 Å (157° apart) and 2 Am at 2.64 Å", "O4": "1 Nb at 1.84 Å and 5 Cs (4 at 2.86 to 2.99 and 1 at 3.52 Å)"}, "shortest_distances_of_other_pairs_Å": {"Am–Nb": 3.49, "Cs–Nb": 3.71, "Cs–Cs": 3.87, "Am–Am": 3.96}, "lowest_mixture_of_other_formulas": [{"formula": "CsAm2Nb3O10", "space_group": "P4/mmm", "share_of_atoms": 0.667, "formation_energy_eV_per_atom": -2.984, "structure_is_by_analogy": true}, {"formula": "Cs3NbO4", "space_group": "Pnma", "share_of_atoms": 0.333, "formation_energy_eV_per_atom": -2.375, "structure_is_from": "Alexandria"}], "energy_above_that_mixture_meV_per_atom": -11}, "notes_on_the_results": {"notes": ["The values with spin–orbit coupling rest on a further run, with no atom moved and the spins started along c. All the others leave it out. With Pa to Cm we haven't tested the coupling's effect on the formation energy against measurement, and it can differ much between functionals and between programs. The states vary steeply with energy near the Fermi level, so their average can be far from the density at that level itself.", "Through its 11 O, Am shares faces with 2 Am and 6 Nb, edges with 2 Am and 2 Nb, and corners with 2 Am. Through its 6 O, Nb shares faces with 3 Am, an edge with 1 Am, and corners with 5 Nb (Nb–O–Nb 157 to 178°). That count leaves out Cs.", "The strongest bonds, judged by their lengths, form a three-dimensional network, which would be layers without the Cs–O bonds of 3.52 Å or more.", "The relaxed crystal is itself among the listed phases, one built by analogy with a form of Cs₂LaNb₂O₇."]}, "run_times": {"relaxation_and_ground_state": ["r²SCAN single point (24 atoms, 32 k-points, spin-polarised): 67 s on 4 vCPUs (AMD EPYC).", "r²SCAN single point, 20 runs (spin-polarised): from 17 s (24 atoms, 80 k-points, light settings) to 2.8 min (24 atoms, 280 k-points) on 16 vCPUs, summing to 20 min.", "r²SCAN single point (96 atoms, 64 k-points, spin-polarised, light settings): 5.0 min on 32 vCPUs (AMD EPYC).", "r²SCAN relaxation (24 atoms, 100 k-points, spin-polarised, 9 steps): 2.1 min on 16 vCPUs (AMD EPYC).", "r²SCAN single point with band energies (24 atoms, 280 k-points, bands at 102 k-points, spin-polarised): 2.1 min on 16 vCPUs (AMD EPYC).", "r²SCAN single point with density of states (24 atoms, 60 k-points, 480-point k-mesh for the density of states, spin-polarised): 3.3 min on 16 vCPUs (Intel Xeon).", "r²SCAN+SOC single point with density of states (24 atoms, 60 k-points, 480-point k-mesh for the density of states): 23 min on 16 vCPUs (Intel Xeon).", "Together these used 16 vCPU-hours."]}}